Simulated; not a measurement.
{"formula": "Mg3TeSe2", "space_group": "Cc", "property": "Pockels effect", "method": {"name": "r²SCAN perturbation theory for χ⁽²⁾, the Raman tensors and the Born charges, and r²SCAN+rVV10 finite displacements for the vibrations at Γ, in a clamped cell at 0 K and at low optical frequency", "program": "The DFT code, with our own scripts for combining those by Veithen, Gonze and Ghosez's formula", "known_error": "In our tests on ten bulk crystals with gaps over 1.5 eV in r²SCAN, a main entry was typically 16% from the measured one and 0.6 to 1.3 times it, but three or four times off against films of AlN and GaN, and other entries were rougher."}, "notes": ["r is in Voigt's notation, with x along a, y along b and z normal to both. Symmetry gives the entries that aren't listed, and all change sign in the inverted crystal.", "Each largest value is over all polarisations of the light and directions of the field. The field's sense, which isn't given, is the one that makes r positive, and its parts' signs follow that.", "A field E changes the refractive index n by −n³rE/2.", "The electrons' and the ions' parts are given for the six largest entries only.", "The values leave out spin–orbit coupling.", "The remaining notes are on the crystal's structure and ground state.", "The gap in r²SCAN+rVV10 is typically 20 to 30% too narrow, by our tests.", "With spin–orbit coupling a gap in r²SCAN+rVV10 is usually too narrow, so it needn't be nearer the real one than the gap without."], "values": {"largest_r_pm_per_V": 0.54, "largest_n3r_pm_per_V": 5.28, "largest_n3r_over_the_permittivity_along_the_field_pm_per_V": 0.76, "of_the_largest_r": {"light_polarised": "at θ = 1° from z and φ = 0° from x", "field": "at θ = 1° from z and φ = 180° from x", "electrons_part_pm_per_V": 1.18, "ions_part_pm_per_V": -0.64, "clamped_permittivity_along_the_field": 6.93, "vibrations_that_give_most": [{"frequency_cm-1": 270, "part_pm_per_V": -0.38, "kinetic_energy": "78% on Mg and 21% on Se"}, {"frequency_cm-1": 262, "part_pm_per_V": -0.12, "kinetic_energy": "77% on Mg and 22% on Se"}, {"frequency_cm-1": 242, "part_pm_per_V": -0.1, "kinetic_energy": "84% on Mg and 15% on Te"}]}, "r_pm_per_V": {"r33": 0.54, "r11": -0.34, "r62": 0.29, "r21": 0.28, "r42": -0.25, "r51": -0.22, "r23": -0.2, "r13": -0.18, "r53": 0.01, "r31": 0.0}, "electrons_parts_pm_per_V": {"r33": 1.18, "r11": -0.8, "r62": 0.8, "r21": 0.8, "r42": -0.57, "r51": -0.56}, "ions_parts_pm_per_V": {"r33": -0.64, "r11": 0.46, "r62": -0.51, "r21": -0.52, "r42": 0.32, "r51": 0.34}, "refractive_indices_for_light_polarised": {"at θ = 55° from z and φ = 0° from x": 2.13, "along b": 2.131, "at θ = 35° from z and φ = 180° from x": 2.133}}, "structure": {"cell": {"a": 7.461, "b": 12.939, "c": 7.452, "beta": 109.3}, "sites": [["Mg", "4a", 0, 0.0824, 0], ["Mg", "4a", 0.0262, 0.239, 0.5018], ["Mg", "4a", 0.031, 0.4057, 0.0222], ["Te", "4a", 0.3934, 0.086, 0.1308], ["Se", "4a", 0.3928, 0.2544, 0.6339], ["Se", "4a", 0.3947, 0.4175, 0.1332]], "relaxed_in": "r²SCAN+rVV10", "starting_structure": "a calculated one from the Alexandria database"}, "ground_state": {"method": "r²SCAN+rVV10", "program": "dft", "energy_above_hull_meV_per_atom": 27, "magnetic_order": "none"}, "notes_on_the_results": {"notes": ["The electrons' response keeps r²SCAN's own gap, which is about 3.0 eV on its k-mesh, though a mesh can miss the band edges. The cell is clamped, as above its acoustic resonances, so the part that a piezoelectric strain adds is left out.", "The product n³r is largest for about the same light and field as r.", "The ratio of n³r to the clamped permittivity along the field is largest for about the same light and field as r."]}, "run_times": {"this_property": ["r²SCAN DFPT Raman tensors and χ⁽²⁾ with their ground state (12 atoms, 3×3×3 k-mesh, 5×5×5 k-mesh for the density and further k-points of its own for the field's response): 4.5 min on 16 vCPUs (AMD EPYC).", "r²SCAN+rVV10 finite-difference Γ-point phonons with their ground state (12 atoms, 60 k-points): 4.0 min on 16 vCPUs (AMD EPYC).", "r²SCAN DFPT permittivity and Born charges with their ground state (12 atoms, 60 k-points, further k-points of its own for the field's response): 62 s on 16 vCPUs (AMD EPYC).", "Together these used 2.5 vCPU-hours."]}}